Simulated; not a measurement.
{"material": "HfO2 with Al on 6.25% of the cation sites and Nb on 6.25% of the cation sites, as a (001) film at 0% biaxial strain", "series": ["Fluorite oxides with 2 Al on cation sites and 2 Nb on cation sites, in a cell of 32 formula units, as a (001) film at 0% strain: the host changes", "HfO2 with 2 X on cation sites and 2 Nb on cation sites, in a cell of 32 formula units, as a (001) film at 0% strain: the element X changes", "HfO2 with 2 Al on cation sites and 2 Nb on cation sites, in a cell of 32 formula units, as a (001) film: the strain changes"], "method": "Plane-wave PAW DFT in our DFT code, with static nuclei, in a neutral periodic cell of 32 formula units, Hf28Al2Nb2O64. Structures were searched with the learned potential PET-MAD, which also proposed the steps, and relaxed on r²SCAN+rVV10's forces at the k-point (¼, ¼, ¼). Values in r²SCAN, PBEsol and LDA are each relaxed again in that functional, on its own lattice, and HSE06's are single points on the r²SCAN+rVV10 structures. Energies, gaps and charges are taken on four k-points that include Γ, after a search for lower electronic states, which also tries spin in the main method, and in the others if the gap is narrow. A gap is between the last filled and the first empty level there, a defect's included. The smooth cutoff is centred at 570 eV, or 510 eV in HSE06. The film is a bulk cell with no surfaces, whose plane is held at this strain from the same composition's stress-free polar phase (positive is tensile). It can stretch and shear out of that plane. The polar phase's long axis is a, its polar and spacer layers alternate along b, and its polar axis is c. Space groups are those of the pure oxides. The starting state was tested for a plateau by relaxing its atoms further, towards 0.001 eV/Å, and then its cell if they moved, and any fall of over 0.5 meV per formula unit was kept. The reversed states and any minimum on a route weren't tested so. The cations are in one fixed quasi-random arrangement. Coordinations are Hoppe's effective ones, with their weighted bond lengths. The dopants' and vacancies' sites aren't searched again in the reversed state, so it can differ in energy. Uniform reversal is a climbing elastic band on which the rows of anions along c are held in step, as is the ions' net shift along a and b. The atoms are otherwise free. A barrier is its top over the starting state. That top wasn't tested for a second unstable direction, so a lower way may lie beside it. The polarisation is half the charge that a reversal moves along c, by Berry phases. Those phases, and the images' and the reversed state's energies, are at (¼, ¼, ¼). The steepest slope is the field along c at which the band's own path would run downhill throughout. Nothing is relaxed in a field, so it only estimates the intrinsic coercive field. Real films switch by nuclei and moving walls, at lower fields. The free path holds no atoms, and its barrier depends on the cell's size. It was searched with PET-MAD, on which its way between the saddles rests. The other methods have only the saddle that is highest in the main one.", "known_errors": ["The checks against measurements give mean differences, for r²SCAN+rVV10 unless another method is named. Our marks were set beforehand. A value's is in brackets, and changes between compositions or stresses have to be within 50% of their size, with 80% going the right way.", "The polarisation by the tetragonal route, against spontaneous ones inferred from Y-doped HfO2 films: 12% off on 3 values (mark 20%). This met our marks.", "That polarisation, against √3 times the remanent one of (111) HfO2 films with Ce, Y or Zr: 2.1 times as large on 5 values (mark 20%); the changes are 46% off; 2 of 2 go the right way. This missed our marks. A remanent value counts only the part of a film that is polar and switches.", "The steepest slope of a uniform reversal's energy against its polarisation, on the route where it's least, against the coercive fields along c of (111) HfO2 films with Ce, Y or Zr: 7.7 times as large on 5 values (mark 50%). This missed our marks. Films switch by nuclei and moving walls.", "Barriers have no measured values. Other dopants weren't checked, nor the effects of vacancies or strain.", "VASP's r²SCAN+rVV10 differs by 4% on 22 barriers (of 74 meV per formula unit on average).", "In undoped crystals, on 24 barriers (of 106 meV per formula unit on average), the differences from the RPA are 5% for r²SCAN+rVV10, 7% for r²SCAN, 5% for PBEsol, 9% for LDA and 12% for HSE06.", "The free path is searched twice, the second time harder, and the lower sound one is kept. ", "Our DFT code warns that the Berry phases' mesh is coarse, but 2×2×4 k-points changed 15 polarisations by 0.3% at most.", "Another quasi-random arrangement of the dopants changed 48 uniform barriers by 11% on average, and 37 meV per formula unit at most."], "starting_state": {"r²SCAN+rVV10": {"a_b_c_A": [5.235, 4.979, 5.022], "angles_deg": [90.7, 89.2, 90.0], "volume_per_cation_site_A3": 32.72, "by_element": {"Al": {"bond_A": 1.96, "bader_charge_e": 2.6}, "Hf": {"coordination": 6.6, "bond_A": 2.124, "bader_charge_e": 2.73}, "Nb": {"coordination": 6.4, "bond_A": 2.036, "bader_charge_e": 2.88}, "O": {"coordination": 3.3, "bond_A": 2.105, "bader_charge_e": -1.36}}, "mean_anion_shifts_from_fluorite_A": {"tetragonal_along_a": 0.373, "polar_along_c": 0.258, "antipolar_along_c": 0.284}, "mean_stress_in_the_plane_GPa": 0.0}, "gap_eV": {"r²SCAN+rVV10": 3.57, "HSE06": 4.7}}, "uniform_reversal": {"by the tetragonal structure": {"motion": "The threefold oxygens go back through their fluorite sites, and the same layers end polar.", "barrier_meV_per_formula_unit": {"r²SCAN+rVV10": 51.1, "PBEsol": 51.6, "LDA": 55.5, "HSE06": 43.1}, "polarisation_uC_per_cm2": {"r²SCAN+rVV10": 49.2, "r²SCAN": 46.1, "PBEsol": 49.8, "LDA": 53.0}, "steepest_slope_as_a_field_there_and_back_MV_per_cm": {"r²SCAN+rVV10": [14.0, 14.3], "PBEsol": [14.3, 15.3], "LDA": [14.9, 15.6]}, "reversed_state's_energy_meV_per_formula_unit": {"r²SCAN+rVV10": 3.1, "r²SCAN": 2.8, "PBEsol": 3.2, "LDA": 3.1}, "no_field": "In r²SCAN the band takes another way, or is too irregular for one.", "r²SCAN+rVV10": {"tetragonal_minimum": "a distorted one, in which only 54% of the Hf and Zr that could have eight bonds keep them", "anions'_mean_travel_against_the_cations_A": 0.514, "effective_charge_of_an_anion_over_that_travel_e": -1.96, "images": {"charge_switched_uC_per_cm2": [0.0, 6.2, 13.1, 20.6, 28.5, 40.0, 49.7, 57.9, 70.9, 78.6, 85.6, 92.2, 98.5], "energy_meV_per_formula_unit": [0.0, 9.3, 28.6, 42.5, 46.5, 41.6, 34.3, 42.2, 51.5, 46.0, 30.5, 11.6, 3.1], "largest_force_left_eV_per_A": 0.04}}, "top": {"r²SCAN+rVV10": {"a_b_c_A": [5.235, 4.979, 5.054], "angles_deg": [90.0, 87.8, 90.0], "volume_per_cation_site_A3": 32.9, "by_element": {"Al": {"coordination": 4.3, "bond_A": 1.853, "bader_charge_e": 2.59}, "Hf": {"coordination": 6.2, "bond_A": 2.107, "bader_charge_e": 2.73}, "Nb": {"coordination": 5.5, "bond_A": 1.985, "bader_charge_e": 2.88}, "O": {"coordination": 3.0, "bond_A": 2.079, "bader_charge_e": -1.37}}, "mean_anion_shifts_from_fluorite_A": {"tetragonal_along_a": 0.358, "polar_along_c": -0.109, "antipolar_along_c": -0.137}, "mean_stress_in_the_plane_GPa": -2.8}, "gap_eV": {"r²SCAN+rVV10": 3.73, "HSE06": 4.84}}}, "with the layers changing roles": {"motion": "The spacer layers turn polar as the polar ones turn into spacers. Halfway is the Pbcn structure, or the tetragonal one where the antipolar shift vanishes.", "barrier_meV_per_formula_unit": {"r²SCAN+rVV10": 49.0, "PBEsol": 40.3, "LDA": 55.0, "HSE06": 33.7}, "HSE06_along_the_band": {"about": "The r²SCAN+rVV10 top is image 15, where the start is 0. HSE06 was run on each inner image whose r²SCAN+rVV10 energy over the start is positive and exceeds 80% of HSE06's at that top, and its highest counts as its top. Its own path wasn't relaxed.", "energy_by_image_meV_per_formula_unit": {"7": 17.9, "8": 20.7, "9": 12.9, "13": 11.4, "14": 26.7, "15": 33.7, "16": 30.8, "17": 24.2, "18": 23.4, "19": 25.7, "20": 31.0, "21": 30.0, "22": 24.9}}, "polarisation_uC_per_cm2": {"r²SCAN+rVV10": 49.1, "r²SCAN": 46.0, "PBEsol": 49.7, "LDA": 52.9}, "steepest_slope_as_a_field_there_and_back_MV_per_cm": {"r²SCAN+rVV10": [21.9, 18.6], "r²SCAN": [22.4, 20.2], "PBEsol": [23.7, 21.9], "LDA": [25.2, 23.2]}, "reversed_state's_energy_meV_per_formula_unit": {"r²SCAN+rVV10": 9.4, "r²SCAN": 9.0, "PBEsol": 8.8, "LDA": 8.9}, "antipolar_shift_near_halfway_A": {"r²SCAN+rVV10": 0.25, "r²SCAN": 0.26, "PBEsol": 0.25, "LDA": 0.24}, "r²SCAN+rVV10": {"anions'_mean_travel_against_the_cations_A": 0.512, "effective_charge_of_an_anion_over_that_travel_e": -1.96, "images": {"charge_switched_uC_per_cm2": [0.0, 3.4, 7.6, 10.9, 13.6, 17.1, 20.9, 25.9, 31.5, 36.9, 42.6, 45.5, 48.1, 52.7, 57.9, 63.4, 69.3, 74.6, 78.4, 80.6, 84.6, 87.3, 90.7, 94.8, 98.2], "energy_meV_per_formula_unit": [0.0, 5.2, 12.1, 12.3, 8.6, 9.1, 19.2, 31.5, 36.9, 31.0, 14.6, 2.9, 11.0, 29.9, 44.0, 49.2, 43.6, 33.9, 29.8, 33.8, 39.2, 37.2, 29.9, 16.6, 9.4], "largest_force_left_eV_per_A": 0.07}}, "top": {"r²SCAN+rVV10": {"a_b_c_A": [5.235, 4.979, 5.1], "angles_deg": [90.8, 84.3, 90.0], "volume_per_cation_site_A3": 33.07, "by_element": {"Al": {"coordination": 5.6, "bond_A": 1.943, "bader_charge_e": 2.6}, "Hf": {"coordination": 6.4, "bond_A": 2.102, "bader_charge_e": 2.73}, "Nb": {"coordination": 6.0, "bond_A": 2.007, "bader_charge_e": 2.88}, "O": {"coordination": 3.2, "bond_A": 2.086, "bader_charge_e": -1.36}}, "mean_anion_shifts_from_fluorite_A": {"tetragonal_along_a": 0.394, "polar_along_c": -0.071, "antipolar_along_c": 0.252}, "mean_stress_in_the_plane_GPa": -5.9}, "gap_eV": {"r²SCAN+rVV10": 3.59, "HSE06": 4.7}}}, "across the cation planes": {"motion": "The threefold oxygens go on through a plane of cations, by the Pbcm structure. That moves charge the opposite way to the other two routes.", "barrier_meV_per_formula_unit": {"r²SCAN+rVV10": 160.4, "r²SCAN": 176.7, "PBEsol": 159.7, "LDA": 153.8, "HSE06": 189.0}, "polarisation_uC_per_cm2": {"r²SCAN+rVV10": 73.6, "r²SCAN": 76.9, "PBEsol": 73.2, "LDA": 72.3}, "steepest_slope_as_a_field_there_and_back_MV_per_cm": {"r²SCAN+rVV10": [16.1, 16.1], "r²SCAN": [17.7, 18.6], "PBEsol": [16.4, 15.4], "LDA": [16.4, 15.6]}, "reversed_state's_energy_meV_per_formula_unit": {"r²SCAN+rVV10": 2.9, "r²SCAN": 2.0, "PBEsol": 3.4, "LDA": 2.9}, "r²SCAN+rVV10": {"anions'_mean_travel_against_the_cations_A": 0.741, "effective_charge_of_an_anion_over_that_travel_e": -2.03, "images": {"charge_switched_uC_per_cm2": [0.0, 7.0, 18.5, 33.7, 51.9, 72.1, 96.6, 116.1, 129.8, 140.4, 147.3], "energy_meV_per_formula_unit": [0.0, 8.3, 42.7, 91.8, 140.0, 160.5, 132.8, 84.1, 45.1, 11.2, 2.9], "largest_force_left_eV_per_A": 0.04}}, "top": {"r²SCAN+rVV10": {"a_b_c_A": [5.235, 4.979, 4.913], "angles_deg": [90.5, 89.9, 90.0], "volume_per_cation_site_A3": 32.01, "by_element": {"Al": {"coordination": 5.4, "bond_A": 1.96, "bader_charge_e": 2.6}, "Hf": {"coordination": 6.3, "bond_A": 2.124, "bader_charge_e": 2.72}, "Nb": {"bond_A": 1.998, "bader_charge_e": 2.86}, "O": {"coordination": 3.1, "bond_A": 2.091, "bader_charge_e": -1.36}}, "mean_anion_shifts_from_fluorite_A": {"tetragonal_along_a": 0.367, "polar_along_c": 0.607, "antipolar_along_c": 0.61}, "mean_stress_in_the_plane_GPa": 2.6}, "gap_eV": {"r²SCAN+rVV10": 3.63, "HSE06": 4.74}}}}, "easiest_uniform_route": {"r²SCAN+rVV10": "with the layers changing roles", "PBEsol": "with the layers changing roles", "LDA": "with the layers changing roles or by the tetragonal structure (within 2 meV)", "HSE06": "with the layers changing roles"}, "lowest_free_path_found": {"search": "PET-MAD relaxed 14 paths, towards 3 reversed states. The one that was kept, by its r²SCAN+rVV10 top, began as the route by the tetragonal structure, taken as a moving front. It has 2 high summits in PET-MAD, of which r²SCAN+rVV10 refined 1.", "barrier_meV_per_formula_unit": {"r²SCAN+rVV10": 42.4, "PBEsol": 41.2, "LDA": 45.0, "HSE06": 35.6}, "r²SCAN+rVV10": {"barrier_eV_per_cell": 1.36, "barrier_over_the_lowest_uniform_one": 0.87, "rows_of_oxygen_at_the_top": {"under a fifth of the way": 0, "on their way": 6, "over four fifths of the way": 2}}, "top": {"r²SCAN+rVV10": {"a_b_c_A": [5.235, 4.979, 5.048], "angles_deg": [89.6, 90.2, 90.0], "volume_per_cation_site_A3": 32.89, "by_element": {"Al": {"coordination": 4.6, "bond_A": 1.862, "bader_charge_e": 2.59}, "Hf": {"coordination": 6.3, "bond_A": 2.112, "bader_charge_e": 2.73}, "Nb": {"coordination": 5.5, "bond_A": 1.992, "bader_charge_e": 2.87}, "O": {"coordination": 3.0, "bond_A": 2.083, "bader_charge_e": -1.37}}, "mean_anion_shifts_from_fluorite_A": {"tetragonal_along_a": 0.35, "polar_along_c": -0.081, "antipolar_along_c": -0.106}, "mean_stress_in_the_plane_GPa": -1.7}, "gap_eV": {"r²SCAN+rVV10": 3.68, "HSE06": 4.81}}}, "changes": {"from": "HfO2 with Al on 6.25% of the cation sites and Nb on 6.25% of the cation sites, stress-free", "the barrier to uniform reversal by the tetragonal structure, in meV per formula unit": {"r²SCAN+rVV10": 2.2, "PBEsol": 0.7, "LDA": -0.2, "HSE06": 5.0, "methods_agree_on_the_sign": "too close to tell among these, but there is no value in r²SCAN"}, "the barrier to uniform reversal with the layers changing roles, in meV per formula unit": {"r²SCAN+rVV10": -1.9, "PBEsol": -12.1, "HSE06": 15.3, "methods_agree_on_the_sign": "no"}, "the barrier to uniform reversal across the cation planes, in meV per formula unit": {"r²SCAN+rVV10": 6.4, "r²SCAN": 7.9, "PBEsol": 6.0, "LDA": 3.7, "HSE06": 5.1, "methods_agree_on_the_sign": "yes"}, "the barrier on the lowest free path found, in meV per formula unit": {"r²SCAN+rVV10": 4.9, "PBEsol": 4.3, "LDA": 4.7, "methods_agree_on_the_sign": "yes among these, but there is no value in r²SCAN"}, "the polarisation that reverses by the tetragonal structure, in μC/cm²": {"r²SCAN+rVV10": -0.3, "r²SCAN": -0.3, "PBEsol": -0.3, "LDA": -0.3, "methods_agree_on_the_sign": "too close to tell"}, "the polarisation that reverses across the cation planes, in μC/cm²": {"r²SCAN+rVV10": -0.4, "r²SCAN": 0.1, "PBEsol": -0.3, "LDA": 0.4, "methods_agree_on_the_sign": "no"}}, "r²SCAN+rVV10_structure_at_the_top_with_the_layers_changing_roles": {"cell_A": [[10.469, 0.0, 0.0], [0.0, 9.958, 0.0], [1.007, -0.151, 10.149]], "fractional_positions": {"Al": "0.0369 0.9917 0.0096; 0.5456 0.4874 0.5095", "Hf": "0.0153 0.9867 0.5376; 0.9829 0.2195 0.2500; 0.9823 0.2486 0.7738; 0.0084 0.4810 0.0372; 0.0176 0.4867 0.5215; 0.9766 0.7557 0.2686; 0.9861 0.7389 0.7695; 0.2243 0.0019 0.2691; 0.2373 0.0226 0.7582; 0.2606 0.2635 0.0389; 0.2737 0.2725 0.5268; 0.2220 0.4948 0.7768; 0.2678 0.7681 0.0184; 0.2632 0.7614 0.5367; 0.5146 0.9870 0.0201; 0.5130 0.9819 0.5375; 0.4846 0.2361 0.2699; 0.4770 0.2596 0.7736; 0.5113 0.4852 0.0395; 0.4836 0.7465 0.2700; 0.7224 0.9995 0.2714; 0.7343 0.0218 0.7582; 0.7619 0.2560 0.0347; 0.7703 0.2663 0.5220; 0.7362 0.5207 0.2566; 0.7290 0.4955 0.7741; 0.7706 0.7731 0.0248; 0.7674 0.7619 0.5363", "Nb": "0.2335 0.5242 0.2589; 0.4876 0.7171 0.7472", "O": "0.1440 0.1148 0.1226; 0.0646 0.0971 0.3706; 0.1551 0.1195 0.6118; 0.0637 0.0999 0.8616; 0.1109 0.3701 0.1690; 0.1930 0.4084 0.4118; 0.1062 0.3691 0.6541; 0.1401 0.3595 0.9121; 0.1586 0.6095 0.1106; 0.0692 0.6024 0.3537; 0.1552 0.6146 0.6290; 0.0663 0.6035 0.8800; 0.1022 0.8706 0.1518; 0.1563 0.8677 0.4123; 0.1151 0.8702 0.6656; 0.1871 0.9056 0.9182; 0.4030 0.1434 0.1113; 0.3138 0.1518 0.3604; 0.3991 0.1304 0.6299; 0.3170 0.1528 0.8750; 0.3576 0.3879 0.1719; 0.4446 0.3606 0.4313; 0.3485 0.3754 0.6737; 0.3912 0.3915 0.9173; 0.3948 0.6348 0.1261; 0.3134 0.6479 0.3644; 0.4205 0.6264 0.5988; 0.3172 0.6526 0.8454; 0.3570 0.8876 0.1515; 0.4040 0.8754 0.4121; 0.3643 0.8727 0.6659; 0.4410 0.8430 0.9074; 0.6435 0.1184 0.1301; 0.5610 0.0974 0.3750; 0.6577 0.1091 0.6042; 0.5630 0.1056 0.8582; 0.6099 0.3719 0.1666; 0.6895 0.4039 0.4176; 0.6045 0.3710 0.6537; 0.6429 0.3664 0.9129; 0.6509 0.6181 0.1067; 0.5658 0.6007 0.3610; 0.6511 0.6128 0.6246; 0.5595 0.5999 0.8645; 0.6029 0.8685 0.1545; 0.6532 0.8659 0.4133; 0.6085 0.8610 0.6695; 0.6870 0.9069 0.9185; 0.9067 0.1175 0.0953; 0.8134 0.1485 0.3533; 0.9014 0.1375 0.6235; 0.8140 0.1606 0.8619; 0.8609 0.3713 0.1634; 0.9405 0.3469 0.4137; 0.8594 0.3893 0.6549; 0.8927 0.3894 0.9096; 0.8961 0.6273 0.1292; 0.8214 0.6452 0.3756; 0.9124 0.6426 0.6102; 0.8129 0.6536 0.8577; 0.8446 0.8688 0.1761; 0.9048 0.8809 0.4163; 0.8636 0.8841 0.6669; 0.9409 0.8620 0.9300"}}, "notes_on_the_results": {"doubts": ["In r²SCAN the band by the tetragonal structure settled on another way than in r²SCAN+rVV10, so its top (42.3 meV per formula unit) isn't counted as this route's barrier.", "In r²SCAN no saddle was found near the free path's top, so it has no value there."]}, "run_times": ["tighter r²SCAN+rVV10 relaxations of the phases in our DFT code, 7 runs (96 atoms): 72 to 216 s each on 8 vCPUs (AMD EPYC 9755, Intel Xeon).", "one route's r²SCAN+rVV10 relaxations and elastic bands in our DFT code, with starts and steps from PET-MAD, 4 runs (96 atoms): 943 to 2,740 s each on 8 vCPUs (AMD EPYC 9755, Intel Xeon 6975P-C).", "a search for paths with PET-MAD, and its r²SCAN+rVV10 saddles in our DFT code, 2 runs (96 atoms): 1,149 to 2,589 s each on 16 vCPUs (AMD EPYC 9755, Intel Xeon 6975P-C).", "r²SCAN+rVV10 single points in our DFT code, with a search for lower electronic states and Bader charges (96 atoms): 2,254 s on 8 vCPUs (AMD EPYC 9755).", "the phases, bands and saddle relaxed again in r²SCAN, in our DFT code, with steps from PET-MAD (96 atoms): 4,184 s on 8 vCPUs (AMD EPYC 9755).", "tighter r²SCAN relaxations of the phases in our DFT code (96 atoms): 502 s on 8 vCPUs (AMD EPYC 9755).", "r²SCAN single points in our DFT code, with a search for lower electronic states (96 atoms): 1,089 s on 8 vCPUs (AMD EPYC 9755).", "the phases, bands and saddle relaxed again in PBEsol, in our DFT code, with steps from PET-MAD (96 atoms): 2,605 s on 8 vCPUs (AMD EPYC 9755).", "tighter PBEsol relaxations of the phases in our DFT code (96 atoms): 294 s on 8 vCPUs (AMD EPYC 9755).", "PBEsol single points in our DFT code, with a search for lower electronic states (96 atoms): 297 s on 8 vCPUs (AMD EPYC 9755).", "the phases, bands and saddle relaxed again in LDA, in our DFT code, with steps from PET-MAD (96 atoms): 2,191 s on 8 vCPUs (AMD EPYC 9755).", "tighter LDA relaxations of the phases in our DFT code (96 atoms): 332 s on 8 vCPUs (AMD EPYC 9755).", "LDA single points in our DFT code, with a search for lower electronic states (96 atoms): 235 s on 8 vCPUs (AMD EPYC 9755).", "HSE06 single points in our DFT code, with a search for lower electronic states, 2 runs (96 atoms): 86 to 117 s each on one H100.", "r²SCAN+rVV10 single points in our DFT code, with a search for lower electronic states and Berry phases (96 atoms): 3,713 s on 8 vCPUs (AMD EPYC 9755).", "r²SCAN single points in our DFT code, with a search for lower electronic states and Berry phases (96 atoms): 4,480 s on 8 vCPUs (AMD EPYC 9755).", "PBEsol single points in our DFT code, with a search for lower electronic states and Berry phases (96 atoms): 897 s on 8 vCPUs (AMD EPYC 9755).", "LDA single points in our DFT code, with a search for lower electronic states and Berry phases (96 atoms): 921 s on 8 vCPUs (AMD EPYC 9755)."]}